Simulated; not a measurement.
{"formula": "Cu5Sn4", "space_group": "P2_1/c", "property": "Bader charges", "method": {"name": "r²SCAN, with Bader's analysis of the density", "program": "our DFT code", "known_error": "In our tests on over 100 crystals, our DFT code's and VASP's mean charges of an element differed by 0.01 e in the median, and by about 0.3 e at most, in perchlorates, where our DFT code's match a calculation with all the electrons."}, "notes": ["Sites are numbered by element in the order of the structure's list, and are given only where an element's atoms differ by 0.05 e or more.", "A Bader charge is not an oxidation state: in a salt it's usually smaller, and in an alloy it also counts how the atoms share the space.", "Our own script averages the atoms' charges, and gives any maximum of the density on a bond between two like atoms of a non-metal or metalloid to those atoms.", "Electrons between the atoms, as in an electride, count as an atom's unless the density has a maximum there.", "The values leave out spin–orbit coupling.", "The remaining notes are on the crystal's structure and ground state.", "r²SCAN puts grey tin, the reference for Sn, about 0.1 eV per atom too far below white tin, the metal (against the real difference in Mehl et al., arXiv:2010.07168). So a metal's formation energy can be about 0.1 eV too high for each Sn atom, as our fit to measured intermetallics also finds, with a wide scatter. That changes its energy above the hull only where elemental Sn is a competing phase."], "values": {"mean_charges_e": {"Cu": -0.18, "Sn": 0.23}, "charges_of_unlike_sites_e": {"Cu1": -0.16, "Cu2": -0.17, "Cu3": -0.15, "Cu4": -0.22, "Cu5": -0.22}, "mean_basin_volumes_Å3": {"Cu": 13.8, "Sn": 22.0}}, "structure": {"cell": {"a": 9.912, "b": 7.306, "c": 9.831, "beta": 118.03}, "sites": [["Cu", "4e", 0.0561, 0.2259, 0.4424], ["Cu", "4e", 0.1895, 0.7454, 0.3129], ["Cu", "4e", 0.192, 0.5889, 0.0625], ["Cu", "4e", 0.315, 0.2261, 0.6838], ["Cu", "4e", 0.4305, 0.7439, 0.5675], ["Sn", "4e", 0.071, 0.0967, 0.7143], ["Sn", "4e", 0.1843, 0.5533, 0.5636], ["Sn", "4e", 0.3239, 0.0859, 0.4235], ["Sn", "4e", 0.4571, 0.5936, 0.3311]], "relaxed_in": "r²SCAN", "starting_structure": "a calculated one from the Materials Project"}, "ground_state": {"method": "r²SCAN", "program": "our DFT code", "energy_above_hull_meV_per_atom": 23, "magnetic_order": "none"}, "run_times": {"this_property": ["Our DFT code, r²SCAN single point with Bader charges (36 atoms, 150 k-points): 1.8 min on 16 vCPUs (AMD EPYC)."]}}